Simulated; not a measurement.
{"formula": "Ag2MgSiSe3S", "space_group": "Cm", "property": "self-trapping of a carrier as a small polaron", "of": {"carrier": "hole"}, "method": {"name": "r²SCAN supercell at one k-point, searched from several distortions in PBEsol, with the carrier's self-interaction avoided by taking its energy from an orbital of the distorted, neutral cell and its forces from a run with a twentieth of it", "program": "VASP 6.6.1, with our DFT code for the permittivities", "known_error": "In 34 cases in oxides and halides, of which only three were free holes, it agreed with measurement on whether a carrier traps itself."}, "notes": ["A starting distortion around a single atom was calculated for Se, Ag and S, and for no other element.", "Only a few of the crystal's bonds and sites were distorted, so a trap elsewhere isn't ruled out.", "The remaining notes are on the crystal's structure and ground state.", "r²SCAN puts Cu's and Ag's filled d levels too high, so such a compound's gap is typically 0.6 to 1.1 eV too narrow, and can close."], "values": {"trapping_energy_eV": 0.0}, "structure": {"cell": {"a": 7.998, "b": 8.095, "c": 7.183, "beta": 123.52}, "sites": [["Ag", "4b", 0, 0.2327, 0], ["Mg", "2a", 0.4898, 0, 0.482], ["Si", "2a", 1.0006, 0, 0.4858], ["Se", "2a", 0.6573, 0, 0.2548], ["Se", "4b", 0.1082, 0.2273, 0.7121], ["S", "2a", 0.1167, 0, 0.2787]], "relaxed_in": "r²SCAN", "starting_structure": "a calculated one from the Open Quantum Materials Database"}, "ground_state": {"method": "r²SCAN", "program": "our DFT code", "energy_above_hull_meV_per_atom": 54, "magnetic_order": "none"}, "notes_on_the_results": {"notes": ["The supercell has 48 atoms, and its images lie 10.8 Å apart. In that cell, at one mean-value k-point, away from Γ, VASP relaxed six starting distortions with PBEsol, in which none bound the hole, and then the likeliest of them with r²SCAN. In r²SCAN, at that k-point, the undistorted cell's highest filled orbital is 63% on Se and 35% on Ag, counting only what lies within spheres about the atoms.", "No self-trapped hole was found. From the likeliest starting structure it spread too far to count as localised in both functionals, even when the forces that it exerts on the atoms were artificially increased. So the trapping energy is given as 0. A large polaron, wider than the cell, isn't ruled out."]}, "run_times": {"this_property": ["Our DFT code, r²SCAN single point (8 atoms, 60 k-points): 12 s on 4 vCPUs (AMD EPYC).", "Our DFT code, r²SCAN DFPT Γ-point phonons, permittivity and Born charges with their ground state (8 atoms, 128 k-points, further k-points of its own for the field's response): 88 s on 16 vCPUs (AMD EPYC).", "pydefect, finite-size charge corrections, 2 runs: 2 to 3 s each on 4 vCPUs."]}}